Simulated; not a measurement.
{"material": "amorphous In₆₀Ga₃₅Sn₅ oxide", "family": "amorphous oxide semiconductors", "design": {"base": "In", "second": "Ga", "second_percent": 35, "third": "Sn", "third_percent": 5, "fourth": null, "fourth_percent": 0}, "nominal_atomic_percent": {"Ga": 13.86, "In": 23.76, "O": 60.4, "Sn": 1.98}, "method": "One cell of this glass, which learned potentials quenched from the melt and DFT then relaxed. One cell's values scatter about the glass's. Springs kept the hot anions from pairing. So fast a quench leaves more disorder than a real glass has, and the composition may really crystallise or unmix. VASP then calculated the cells in r²SCAN+rVV10 at one k-point, without spin. A cell counts as relaxed if no force is over 0.15 eV/Å. A learned potential proposes how the ions follow a strain or a field, and directions in which it slides are pinned. That can leave one cell's modulus a fifth too high. The moduli are Voigt's averages, an upper bound. Neighbours are counted within 1.32 times the cation's usual distance to its three nearest anions, and their means are over the cations. The mean bond length averages each kind of bond's median. The formation energy is from the elements' crystals and molecules, whose runs had their own cutoff and k-meshes, with no correction. The electrons' responses are plain r²SCAN's. ε∞ is from our DFT code, by perturbation theory on a 3×3×3 mesh, with the cells as VASP had relaxed them. The ions' part of κ is VASP's, with Born charges from a finite field at one k-point. The spectrum is VASP's, of independent electrons on a 3×3×3 mesh, with the empty bands raised by HSE06's shift. Tauc's line is fitted where α is 30,000 to 200,000 per cm, and no gap is given where it ends well below the cells' lowest transitions. The index is at 633 nm, from our DFT code's ε∞, with that spectrum's dispersion.", "check_against_measurements": {"summary": "Against measurements on dense films and bulk glasses of oxides and oxynitrides, this method's mean error, and its root-mean-square error in a change, were: density 1% low and 5% (45 cases); Young's modulus 18% low and 21% (29 cases); index 1% high and 3% (34 cases); dielectric constant κ 3% low and 37% (76 cases); Tauc gap 13% low and 23% (31 cases, and 1 with no value). Over amorphous materials of all sorts, they were 1% high and 2% for 50 bond lengths, and 1% high and 13% for 53 coordination numbers. No formation energy or thermal conductivity was compared. Those cases had ε∞ from VASP's finite field at one k-point, so the index and κ with our DFT code's ε∞ haven't been compared with measurements.", "properties": {"density": {"bar": "met", "least_change_taken_as_resolved": "12%"}, "Young's modulus": {"bar": "missed, with an error in a change of 21% (23% among films), against a bar of 11% and 64% for predicting no change", "least_change_taken_as_resolved": "26%"}, "refractive index": {"bar": "missed, with an error in a change of 4.1% among films, against a bar of 3.5% and 19% for predicting no change", "least_change_taken_as_resolved": "7%"}, "dielectric constant κ": {"bar": "missed, with an error in a change of 37% (45% among films), against a bar of 15% and 90% for predicting no change", "least_change_taken_as_resolved": "57%"}, "mean bond length": {"bar": "missed, with an error in a change of 2.7% among films, against a bar of 2% and 22% for predicting no change", "least_change_taken_as_resolved": "4%"}, "mean coordination number": {"bar": "missed, with an error in a change of 13% (15% among films), against a bar of 10% and 69% for predicting no change", "least_change_taken_as_resolved": "17%"}}}, "atoms_in_the_cell": {"Ga": 14, "In": 24, "O": 61, "Sn": 2}, "density_g_per_cm3": 6.419, "youngs_modulus_gpa": 90.684, "mean_coordination": 5.225, "mean_bond_length_angstrom": 2.073, "formation_energy_ev_per_atom": -1.828, "static_dielectric_constant": 16.217, "refractive_index": 2.136, "bulk_modulus_gpa": 90.148, "shear_modulus_gpa": 34.032, "electronic_dielectric_constant": 4.306, "hse06_gap_between_levels_at_gamma_ev": 2.37, "failures": [], "structure_from_the_learned_potential": {"cubic_cell_side_angstrom": 10.902, "positions_angstrom": {"Ga": [[4.291, 1.895, 1.805], [8.982, 4.634, 6.962], [6.026, 3.728, 3.843], [6.962, 4.419, 0.12], [1.258, 1.002, 3.276], [3.684, 0.176, 10.297], [1.089, 1.522, 0.377], [7.691, 5.481, 3.134], [8.953, 8.83, 7.587], [4.437, 0.392, 7.229], [2.463, 2.332, 6.346], [3.304, 7.047, 2.814], [8.037, 0.838, 7.756], [5.978, 2.864, 6.783]], "In": [[9.866, 9.827, 10.338], [0.986, 4.577, 8.232], [9.794, 3.583, 2.209], [6.128, 0.478, 4.7], [2.805, 3.772, 3.618], [0.626, 0.452, 7.952], [9.269, 0.324, 2.51], [10.272, 9.15, 4.971], [0.64, 5.587, 4.929], [1.844, 8.6, 0.266], [6.8, 0.297, 10.556], [6.937, 7.442, 5.105], [9.49, 6.463, 10.375], [9.996, 7.571, 2.399], [9.194, 2.288, 5.213], [4.335, 8.354, 8.207], [2.666, 9.589, 5.319], [1.009, 7.849, 8.164], [3.744, 5.753, 6.355], [9.356, 2.651, 9.924], [4.638, 9.64, 2.26], [3.719, 3.226, 9.446], [3.925, 6.067, 10.486], [1.123, 5.07, 0.889]], "O": [[2.961, 4.332, 0.23], [1.236, 2.538, 7.678], [7.512, 1.803, 9.252], [4.561, 7.222, 1.344], [7.832, 5.386, 9.674], [7.929, 3.657, 3.408], [5.145, 0.631, 2.838], [3.134, 10.099, 0.804], [5.428, 7.189, 6.748], [2.411, 4.192, 5.792], [0.433, 0.322, 1.643], [4.694, 10.228, 5.705], [10.752, 9.355, 6.974], [10.035, 4.219, 5.498], [5.455, 4.595, 7.139], [2.842, 7.661, 9.565], [5.445, 2.521, 5.034], [4.603, 10.36, 8.842], [9.761, 7.95, 8.951], [6.193, 5.511, 4.297], [8.016, 6.207, 6.983], [3.261, 5.854, 4.168], [2.457, 1.5, 9.961], [8.597, 0.164, 0.608], [3.084, 5.042, 8.422], [4.692, 3.535, 2.565], [0.568, 5.904, 9.901], [9.901, 5.601, 1.456], [0.987, 10.467, 4.445], [2.404, 1.909, 4.527], [8.373, 7.883, 0.633], [5.436, 4.41, 9.993], [0.559, 6.18, 6.962], [6.853, 5.672, 1.495], [2.433, 1.939, 1.928], [5.907, 9.538, 0.533], [0.908, 4.479, 3.033], [4.188, 2.25, 7.518], [6.378, 0.911, 6.906], [10.782, 8.397, 0.649], [8.198, 8.906, 5.95], [9.852, 4.062, 8.49], [1.042, 9.665, 9.365], [6.247, 8.428, 3.191], [0.119, 3.137, 0.48], [8.032, 0.873, 4.161], [0.394, 7.475, 4.128], [7.818, 3.169, 6.654], [9.634, 1.026, 6.878], [8.208, 3.211, 0.689], [2.506, 0.286, 6.873], [8.618, 6.786, 3.87], [5.562, 7.164, 9.49], [9.305, 9.354, 3.206], [3.26, 8.753, 3.489], [2.775, 8.019, 6.775], [2.022, 6.87, 1.51], [8.219, 10.131, 8.746], [10.621, 0.979, 9.821], [10.402, 1.954, 3.452], [4.951, 1.44, 0.08]], "Sn": [[6.473, 5.896, 8.24], [6.549, 7.727, 1.269]]}}, "structure_relaxed_by_dft": {"cubic_cell_side_angstrom": 10.856, "positions_angstrom": {"Ga": [[4.262, 1.927, 1.761], [8.986, 4.671, 6.932], [6.009, 3.764, 3.82], [6.922, 4.37, 0.127], [1.262, 0.986, 3.242], [3.648, 0.145, 10.261], [1.044, 1.479, 0.344], [7.699, 5.515, 3.091], [8.879, 8.737, 7.555], [4.427, 0.376, 7.175], [2.455, 2.307, 6.328], [3.301, 6.997, 2.809], [8.007, 0.799, 7.694], [5.963, 2.868, 6.759]], "In": [[9.767, 9.744, 10.325], [1.008, 4.538, 8.212], [9.75, 3.556, 2.212], [6.091, 0.494, 4.658], [2.804, 3.75, 3.619], [0.625, 0.424, 7.936], [9.202, 0.324, 2.484], [10.199, 9.174, 4.97], [0.651, 5.584, 4.922], [1.833, 8.561, 0.307], [6.738, 0.296, 10.44], [6.91, 7.455, 5.055], [9.459, 6.421, 10.347], [10.047, 7.53, 2.443], [9.161, 2.299, 5.186], [4.344, 8.325, 8.213], [2.634, 9.501, 5.305], [1.004, 7.798, 8.164], [3.723, 5.754, 6.354], [9.288, 2.646, 9.865], [4.643, 9.613, 2.273], [3.726, 3.154, 9.436], [3.894, 6.0, 10.418], [1.126, 5.022, 0.896]], "O": [[2.955, 4.265, 0.258], [1.203, 2.5, 7.643], [7.449, 1.812, 9.163], [4.503, 7.162, 1.308], [7.821, 5.317, 9.629], [7.908, 3.674, 3.406], [5.144, 0.668, 2.787], [3.104, 10.07, 0.853], [5.446, 7.198, 6.764], [2.384, 4.18, 5.802], [0.409, 0.272, 1.614], [4.669, 10.164, 5.642], [10.697, 9.299, 6.969], [10.004, 4.22, 5.453], [5.443, 4.607, 7.102], [2.86, 7.643, 9.555], [5.406, 2.545, 5.004], [4.626, 10.327, 8.812], [9.72, 7.897, 8.922], [6.188, 5.551, 4.27], [8.026, 6.264, 6.977], [3.278, 5.815, 4.176], [2.407, 1.452, 9.881], [8.497, 0.152, 0.6], [3.093, 5.011, 8.422], [4.68, 3.564, 2.529], [0.599, 5.885, 9.873], [9.829, 5.576, 1.485], [0.984, 10.427, 4.429], [2.43, 1.88, 4.511], [8.307, 7.893, 0.537], [5.41, 4.382, 9.937], [0.525, 6.141, 6.961], [6.826, 5.666, 1.463], [2.399, 1.93, 1.907], [5.818, 9.528, 0.478], [0.91, 4.457, 3.031], [4.169, 2.241, 7.484], [6.35, 0.908, 6.841], [10.719, 8.31, 0.647], [8.123, 8.935, 5.917], [9.832, 4.054, 8.461], [1.047, 9.617, 9.361], [6.248, 8.379, 3.098], [0.099, 3.117, 0.464], [7.998, 0.881, 4.139], [0.458, 7.503, 4.185], [7.8, 3.203, 6.62], [9.603, 0.989, 6.814], [8.154, 3.15, 0.707], [2.498, 0.239, 6.857], [8.656, 6.76, 3.912], [5.604, 7.151, 9.52], [9.276, 9.308, 3.178], [3.263, 8.706, 3.482], [2.78, 7.934, 6.769], [1.947, 6.839, 1.568], [8.12, 10.053, 8.712], [10.517, 0.947, 9.772], [10.374, 1.938, 3.433], [4.898, 1.486, 0.019]], "Sn": [[6.474, 5.888, 8.213], [6.477, 7.696, 1.126]]}}, "run_times": ["r²SCAN response to a field in our DFT code, 4 runs (101 atoms): 31 to 35 s each on one H100."]}